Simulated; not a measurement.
{"formula": "HgTeO3", "space_group": "P-1", "property": "Seebeck coefficient against doping and temperature", "of": {"carriers": "holes"}, "method": {"name": "Boltzmann equation at a constant relaxation time, on r²SCAN's bands with spin–orbit coupling", "program": "The DFT code and BoltzTraP2 26.3.1", "known_error": "In our only tests with gaps over 1 eV in r²SCAN, on three oxides and TiCoSb, whose gaps reach 2.2 eV, it fell short of all 14 measured coefficients, typically by a third."}, "notes": ["BoltzTraP2 interpolated the bands from 350 k-points that symmetry leaves distinct, and misses further points near the edges by about 1 meV.", "Each mass is that of one parabolic band with as many holes and the same conductivity or Seebeck coefficient.", "While one sign of carrier conducts, the coefficient depends on how the relaxation time changes with energy, and not on its length. The second set of values has scattering in proportion to the density of states, which in doped crystals missed measurements by more, nearly always falling short, and sometimes had the wrong sign.", "The highest power factor is sought among the dopings of 10¹⁷ to 10²¹ per cm³ that give the coefficient the carriers' own sign, and leave the Fermi level within 0.5 eV of the gap.", "Doping only moves the Fermi level in the static crystal's bands, which is crude at 10²¹ per cm³. Phonon drag and polarons are left out, and whether the crystal can be so doped or so heated isn't calculated.", "The remaining notes are on the crystal's structure and ground state.", "The gap in r²SCAN is typically 20 to 30% too narrow, by our tests."], "caution": "Some of these results are doubtful; see the notes after them.", "structure": {"cell": {"a": 6.229, "b": 7.403, "c": 7.597, "alpha": 93.35, "beta": 114.26, "gamma": 92.45}, "sites": [["Hg", "2i", 0.0497, 0.2213, 0.3432], ["Hg", "2i", 0.4324, 0.5615, 0.7324], ["Te", "2i", 0.0046, 0.3474, 0.8238], ["Te", "2i", 0.471, 0.0226, 0.7413], ["O", "2i", 0.2009, 0.5097, 0.362], ["O", "2i", 0.2023, 0.5449, 0.9841], ["O", "2i", 0.2207, 0.3228, 0.6954], ["O", "2i", 0.2523, 0.9598, 0.4854], ["O", "2i", 0.2655, 0.9448, 0.8521], ["O", "2i", 0.3652, 0.1966, 0.2215]], "relaxed_in": "r²SCAN", "starting_structure": "a calculated one from the Materials Project"}, "values": {"net_doping_per_cm3": [1e+18, 1e+19, 1e+20, 1e+21], "seebeck_coefficient_microvolt_per_K": {"300 K": [617, 419, 222, 62], "600 K": [699, 500, 304, 128], "900 K": [757, 559, 362, 176]}, "seebeck_coefficient_with_scattering_by_density_of_states_microvolt_per_K": {"300 K": [590, 392, 197, -3], "600 K": [649, 450, 252, 55], "900 K": [695, 497, 299, 104]}, "seebeck_coefficient_by_axis_microvolt_per_K": {"best conducting": {"300 K": [617, 419, 222, 61], "600 K": [693, 495, 298, 117], "900 K": [744, 546, 348, 159]}, "second": {"300 K": [616, 418, 220, 53], "600 K": [700, 501, 305, 136], "900 K": [768, 569, 373, 190]}, "third": {"300 K": [656, 460, 277, 168], "600 K": [828, 630, 434, 243], "900 K": [868, 670, 471, 271]}}, "conductivity_over_relaxation_time_1e18_per_ohm_m_s": {"300 K": [0.015, 0.15, 1.5, 11], "600 K": [0.011, 0.11, 1.1, 8.4], "900 K": [0.0078, 0.078, 0.77, 6.4]}, "conductivity_over_relaxation_time_by_axis_1e18_per_ohm_m_s": {"best conducting": {"300 K": [0.031, 0.31, 3.0, 22], "600 K": [0.022, 0.22, 2.2, 16], "900 K": [0.015, 0.15, 1.5, 12]}, "second": {"300 K": [0.014, 0.14, 1.4, 9.6], "600 K": [0.01, 0.1, 1.0, 7.6], "900 K": [0.0074, 0.074, 0.72, 6.2]}, "third": {"300 K": [0.00055, 0.0055, 0.054, 0.88], "600 K": [0.00087, 0.0087, 0.089, 1.1], "900 K": [0.0011, 0.011, 0.11, 1.2]}}, "fermi_level_below_the_valence_band_top_eV": {"300 K": [-0.13, -0.07, 0.0, 0.11], "600 K": [-0.31, -0.19, -0.07, 0.08], "900 K": [-0.53, -0.35, -0.17, 0.03]}, "conductivity_mass_in_electron_masses": {"300 K": [1.9, 1.9, 1.9, 2.6], "600 K": [2.5, 2.5, 2.6, 3.4], "900 K": [3.6, 3.6, 3.7, 4.4]}, "seebeck_mass_in_electron_masses": {"300 K": [2.6, 2.6, 2.5, 2.1], "600 K": [2.5, 2.5, 2.4, 2.5], "900 K": [2.6, 2.6, 2.6, 2.6]}, "highest_power_factor_over_relaxation_time_1e10_W_per_m_K2_s": {"300 K": 7.9, "600 K": 15, "900 K": 20}, "doping_at_that_power_factor_per_cm3": {"300 K": 2e+20, "600 K": 5e+20, "900 K": 1e+21}, "seebeck_coefficient_at_that_power_factor_microvolt_per_K": {"300 K": 172, "600 K": 172, "900 K": 179}, "gap_of_these_bands_eV": 2.59}, "ground_state": {"method": "r²SCAN", "program": "dft", "energy_above_hull_meV_per_atom": 12, "magnetic_order": "none"}, "notes_on_the_results": {"notes": ["The bands have a gap of 2.59 eV, against a gap of 2.62 eV without spin–orbit coupling.", "Within 0.3 eV of their top, the valence bands have maxima at the zone-boundary point k = (0.5, 0, 0) (one valley), at the zone-boundary point k = (0, 0, 0.5) (one valley, 0.12 eV lower), at a point near k = (0.33, −0.02, 0.32) (2 valleys, 0.17 eV lower) and at the zone-boundary point k = (0.5, 0, −0.5) (one valley, 0.28 eV lower). Here k is in the reciprocal axes of the conventional cell. Valleys with a barrier of under 15 meV between them count as one.", "The values without an axis are for grains of all orientations side by side. In so low a symmetry the axes are the conductivity's principal ones, which are found anew at each doping and temperature. It can conduct under 5% as well along the third as it does at best, so the coefficient there is of little use.", "The remaining notes are on the crystal's structure and ground state.", "Only estimates put some other structures of this formula higher, so one may still be lower. They rest partly on a stored DFT result in the DFT code's r²SCAN+rVV10, shifted by a fit to the scale of the DFT code's r²SCAN, and partly on a structure that a learned potential relaxed, and DFT didn't."]}, "run_times": {"this_property": ["r²SCAN+SOC single point with band energies, 3 runs (20 atoms, 36 k-points): from 4 s (bands at 74 k-points) to 5 s (bands at 151 k-points) on one H100 GPU, summing to 13 s.", "r²SCAN+SOC single point with band energies (20 atoms, 36 k-points, bands at 14 k-points): 58 s on 4 vCPUs (AMD EPYC 9R45).", "BoltzTraP2, band interpolation and Boltzmann transport (20 atoms, 15 bands, 350 irreducible k-points): 9 s on 4 vCPUs (Intel Xeon).", "BoltzTraP2, band interpolation and search for valleys (20 atoms, 15 bands, 350 irreducible k-points): 5 s on 4 vCPUs (AMD EPYC).", "Together these used 4.8 vCPU-minutes and 13 s of an H100."]}}